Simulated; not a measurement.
{"formula": "HfCo4Ir", "space_group": "F-43m", "property": "magnetocrystalline anisotropy and orbital moments", "method": {"name": "r²SCAN with spin–orbit coupling, by second variation with a local stand-in for r²SCAN's exchange–correlation kernel in the spins' response", "program": "dft", "known_error": "We haven't tested its orbital moments against measurements."}, "notes": ["Orbital moments are means over a site's atoms, within atomic spheres, in second variation, and positive where parallel to the atom's spin.", "The finest k-mesh has 512 points, with 54 empty bands and a smearing of 0.1 eV.", "The remaining notes are on the crystal's structure and ground state.", "r²SCAN puts the magnetic metals Cr, Fe and Co too low in energy beside many of their compounds, so one that has been made can seem unstable, most of all where that element is among its competing phases.", "r²SCAN can give a metal moments that are too large, or that the real one lacks, and can choose the wrong order."], "values": {"anisotropy_constant_MJ_per_m3": null, "spin_magnetisation_T": 1.1, "orbital_moments_μB": {"spins along a": {"Hf": -0.024, "Co": 0.068, "Ir": 0.111}}}, "structure": {"cell": {"a": 6.737}, "sites": [["Hf", "4a", 0, 0, 0], ["Co", "16e", 0.6252, 0.6252, 0.6252], ["Ir", "4c", 0.25, 0.25, 0.25]], "relaxed_in": "r²SCAN", "starting_structure": "a calculated one from the Alexandria database"}, "ground_state": {"method": "r²SCAN", "program": "dft", "energy_above_hull_meV_per_atom": 65, "magnetic_order": "ferromagnetic"}, "notes_on_the_results": {"notes": ["Spin–orbit coupling is added to the collinear state by second variation. In r²SCAN the spin moments within atomic spheres are Hf −0.26, Co 1.88, Ir 0.65 μB.", "The crystal and its order are cubic, so to second order in the coupling no direction is favoured. The fourth-order constant that is left isn't calculated. In a metal it is usually some hundredths of a MJ/m³, but can be much more where an atom has a large orbital moment."]}, "run_times": {"this_property": ["r²SCAN single point with force-theorem magnetic anisotropy (6 atoms, 8×8×8 k-mesh, spin-polarised): 45 s on 4 vCPUs (AMD EPYC)."]}}